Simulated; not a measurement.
{"formula": "Li6VCl8", "space_group": "Fm-3m", "property": "magnetocrystalline anisotropy and orbital moments", "method": {"name": "r²SCAN with spin–orbit coupling, in the projected form, by second variation", "program": "dft", "known_error": "On insulators with first-row d³ or high-spin d⁵ ions in our tests, it missed the measured anisotropy by up to 0.35 meV per magnetic atom. On eight of those in the DFT code, second variation missed by up to 0.13 meV, which was half of that crystal's measured value, and gave the wrong sign for one with a tiny anisotropy. r²SCAN has no unique form for spins that can tilt. On 60 random magnets with small cells, in the DFT code but with older PAW data and coarser k-meshes, the spin–orbit part in its multicollinear form, which we trust less, differed from the projected form's by a median of 21%, and had the other sign for 6. In the projected form, second variation came within 10% of self-consistent runs for 56 of the 58 of those that had both."}, "notes": ["Spin–orbit coupling is added to the collinear state by second variation. In r²SCAN the spin moments within atomic spheres are V ±2.48 μB. This calculation leaves out the U, so its moments and gap differ from the ground state's. Without spin–orbit coupling, and on a rough k-mesh, the gap is about 2.8 eV.", "The anisotropy is for 0 K, and includes the dipolar energy. We haven't tested the orbital moments against measurements.", "The remaining notes are on the crystal's structure and ground state.", "In our tests on five chlorides and bromides, the gap in r²SCAN with a U was up to 1.5 eV too narrow.", "r²SCAN+U can choose the wrong magnetic order, or give one to a crystal that really has none."], "caution": "Some of these results are doubtful; see the notes after them.", "structure": {"cell": {"a": 10.26}, "sites": [["Li", "24d", 0, 0.25, 0.25], ["V", "4a", 0, 0, 0], ["Cl", "8c", 0.25, 0.25, 0.25], ["Cl", "24e", 0.2429, 0, 0]], "relaxed_in": "r²SCAN+U (U = 1 eV on V)", "starting_structure": "a measured one from the Crystallography Open Database"}, "values": {"anisotropy_constant_MJ_per_m3": -0.0034, "anisotropy_energy_meV_per_magnetic_atom": -0.0057, "easy_plane_at_right_angles_to": "c", "direction_is_clear_of_the_known_error": false, "orbital_moments_μB": {"spins along c": {"V": -0.022}, "spins along a": {"V": -0.022}}}, "ground_state": {"method": "r²SCAN+U", "program": "dft", "energy_above_hull_meV_per_atom": 0, "magnetic_order": "antiferromagnetic"}, "notes_on_the_results": {"notes": ["In the calculated order, spins are opposed in 2/3 of the V–V pairs at 7.26 Å and in none at 10.26 Å. The real crystal's pattern can be another.", "The spins come out lying in the plane at right angles to c. Along c they cost 0.0057 meV per magnetic atom more, so K = −0.0034 MJ/m³. K is less than semilocal functionals usually miss by in an insulator, so which direction is easier isn't settled. The order has less symmetry than the crystal, and this is for the domain whose spins are reversed by the shortest step along [011] and kept by that along [110].", "In meV per magnetic atom, the energy along a less that along c is made of +0.0002 from spin–orbit coupling in second variation and −0.0058 from the dipolar fields between the atoms (without a sample's shape). Half the change in each element's spin–orbit energy is Li +0.0000, V +0.0002, Cl −0.0001. That splits what two elements cause together equally between them, and would add up to the first part if second order were exact.", "Orbital moments are means over a site's atoms, projected on orthogonalised (Löwdin) atomic orbitals, in second variation, and positive where parallel to the atom's spin.", "The dipolar part is summed over the spin density of the run without spin–orbit coupling. It leaves out each atom's field on itself, taking an atom to be all the points that lie nearest to it.", "In its projected form, r²SCAN sees the spin density only along the direction that is being tested, so a tilt of the spins away from that direction has no exchange field.", "The finest k-mesh has 256 points, with a smearing of 0.05 eV. The directions are compared by their free energies at that smearing. The PAW data and the cutoff, of 429 eV, are the defaults of the DFT code.", "The remaining notes are on the crystal's structure and ground state.", "The spins lie 7.3 Å or more apart and hardly couple, so they would be paramagnetic at all but the lowest temperatures."]}, "run_times": {"this_property": ["r²SCAN single point (30 atoms, 32 k-points, spin-polarised): 11 s on 8 vCPUs (Intel Xeon).", "NumPy and SciPy, dipolar sum over the spin density: 15 s on 8 vCPUs (Intel Xeon).", "r²SCAN single point with force-theorem magnetic anisotropy, continued from the converged state, 2 runs (30 atoms, 32 k-points, spin-polarised): 47 s and 1.8 min (256-point k-mesh for the non-self-consistent bands) on 8 vCPUs (Intel Xeon).", "Together these used 24 vCPU-minutes."]}}